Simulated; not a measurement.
{"formula": "Fe7Si2O12", "space_group": "C2/c", "property": "magnetic ground state among collinear orders", "method": {"name": "r²SCAN+U (U = 2.5 eV on Fe)", "program": "dft", "known_error": "On oxides and halides with a U in our tests, it told rightly whether a magnet has a net moment or is an antiferromagnet in 158 of 184, missed measured ordered moments by 0.3 μB on average, and gave an order to 10 of 11 that really have none. Its competing phases and elements may have used any of our builds. Put on one zero, their energies agreed within 0.13 meV per atom in nine of ten, but about one magnetic run in fifty ended in another state."}, "notes": ["The moments are spins alone, and a site's is that within a sphere whose radius is about 0.4 of its atom's shortest bond.", "A label such as Fe1 counts that element's sites, in the structure's order.", "In our tests on oxides, the gap in r²SCAN with a U missed measured ones by 0.5 eV on average, and was about as often too wide as too narrow."], "caution": "Some of these results are doubtful; see the notes after them.", "values": {"magnetic_order": "ferrimagnetic", "kind_of_order_is_decided_in_this_method": true, "net_moment_μB_per_formula_unit": 20.0, "magnetisation_T": 1.08, "site_moments_μB": {"Fe1": 3.85, "Fe2": 3.47, "Fe3": -3.73, "Fe4": 3.45, "Fe5": 3.45, "O1": 0.12, "O2": 0.04, "O3": 0.09, "O5": 0.1, "O6": 0.12}, "list_of_orders": [{"order": "the ground state's order (spins opposed in none of the Fe4–Fe5 pairs at 2.89 Å, none of the Fe1–Fe4 pairs at 2.92 Å and all of the Fe2–Fe3 pairs at 3.45 Å)", "energy_meV_per_magnetic_atom": -80}, {"order": "spins opposed in half of the Fe4–Fe5 pairs at 2.89 Å, none of the Fe1–Fe4 pairs at 2.92 Å and all of the Fe2–Fe3 pairs at 3.45 Å", "energy_meV_per_magnetic_atom": -69}, {"order": "spins opposed in 3/4 of the Fe4–Fe5 pairs at 2.89 Å, 1/4 of the Fe1–Fe4 pairs at 2.92 Å and all of the Fe2–Fe3 pairs at 3.45 Å", "energy_meV_per_magnetic_atom": -65}, {"order": "spins opposed in all of the Fe4–Fe5 pairs at 2.89 Å, half of the Fe1–Fe4 pairs at 2.92 Å and all of the Fe2–Fe3 pairs at 3.45 Å", "energy_meV_per_magnetic_atom": -60}, {"order": "parallel spins", "energy_meV_per_magnetic_atom": 0}]}, "structure": {"cell": {"a": 8.3, "b": 8.292, "c": 13.233, "beta": 108.66}, "sites": [["Fe", "4a", 0, 0, 0], ["Fe", "4c", 0.25, 0.25, 0], ["Fe", "4e", 0, 0.872, 0.25], ["Fe", "8f", 0.0796, 0.2509, 0.162], ["Fe", "8f", 0.1676, 0.4976, 0.3362], ["Si", "8f", 0.1704, 0.3737, 0.586], ["O", "8f", 0.0182, 0.2556, 0.5101], ["O", "8f", 0.0793, -0.0001, 0.1581], ["O", "8f", 0.0928, 0.4888, 0.6607], ["O", "8f", 0.1759, 0.2567, 0.8401], ["O", "8f", 0.1754, 0.2424, 0.3379], ["O", "8f", 0.2488, 0.4867, 0.5096]], "relaxed_in": "r²SCAN+U (U = 2.5 eV on Fe)", "starting_structure": "a calculated one from the Materials Project"}, "ground_state": {"method": "r²SCAN+U", "program": "dft", "energy_above_hull_meV_per_atom": 21}, "notes_on_the_results": {"notes": ["By their coarse meshes of k-points, the list's energies can be several meV off.", "Spins are parallel out to 3.02 Å, and opposed in all of the Fe3–Fe5 pairs at 3.44 Å and in all of the Fe2–Fe3 pairs at 3.45 Å.", "This is the lowest state found from 83 collinear starts. The list's distances and energies, per Fe, are from rougher runs with fewer k-points, on the structure relaxed from parallel spins. With the two compared states relaxed and with the full k-points, this state lies 83 meV per Fe below parallel spins. The list leaves out further states, from −59 up.", "The electrons with a U may settle in several states, and this is the lowest that a search found in this cell."]}}